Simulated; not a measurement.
{"formula": "BaGd2O4", "space_group": "Fd-3m", "property": "orbital make-up of the electronic states", "method": {"name": "r²SCAN, with Löwdin's projections of the states", "program": "our DFT code", "known_error": "In our tests on 61 crystals, our DFT code and VASP agreed within 0.05 eV on a centre and 1 point on a share nine times in ten, but another choice of orbitals often changes a share by 10 to 60% of itself, and typically moves a centre by 0.1 eV, or by 0.3 for an early metal's d and 0.7 for a metal's p."}, "notes": ["Our DFT code projects the states on free atoms' orbitals, made orthogonal by Löwdin's method, and our own script averages over energy, so counts and shares are approximate.", "A shell's centre is the mean energy of the middle 80% of its filled states, over all its element's atoms, and its marks are the means around their 10% and 90% points. Its count includes its share of the bonds, so a formally empty shell has one too.", "What a shell has below the lowest energy that is counted, as in the 2s bands of N, O and F, is left out, so its count can be short.", "r²SCAN puts Gd's filled 4f states about 3 eV too high, and its empty ones too low.", "Energies are from the valence-band top, and states are counted down to −12 eV, or −17 for Ba 5p. A shell may have gaps between its marks, so its centre is a mean and needn't be a level. Weight in a distant band can pull a mark far out, and the centre too.", "The shares of the highest filled and the lowest empty state are means over any states that are degenerate with them. Those within 0.3 eV can differ, since a flatter band nearby can outweigh that state.", "The empty d shell of Ba is projected on for the shares, and not for the counts.", "The d shells of Ba and Gd are wide enough to take in part of the neighbours' states, so their weight in the filled states can be too high.", "These states are calculated without spin–orbit coupling, which would split Ba 5p and Gd 4f.", "The remaining notes are on the crystal's structure and ground state.", "The gap in r²SCAN is typically 20 to 30% too narrow, by our tests.", "r²SCAN can choose the wrong magnetic order, or give one to a crystal that really has none."], "caution": "Some of these results are doubtful; see the notes after them.", "structure": {"origin_choice": 2, "cell": {"a": 10.088}, "sites": [["Ba", "8a", 0.125, 0.125, 0.125], ["Gd", "16d", 0.5, 0.5, 0.5], ["O", "32e", 0.2698, 0.2698, 0.2698]], "relaxed_in": "r²SCAN", "starting_structure": "a calculated one from the Open Quantum Materials Database"}, "values": {"filled_shells": {"Ba 5p": {"electrons_per_atom": 5.9, "centre_eV": -10.62, "lower_mark_eV": -10.9, "upper_mark_eV": -9.6}, "Gd 5d": {"electrons_per_atom": 1.2, "centre_eV": -2.11, "lower_mark_eV": -2.8, "upper_mark_eV": -1.1}, "Gd 4f": {"electrons_per_atom": 7.1, "centre_eV": -2.25, "lower_mark_eV": -2.5, "upper_mark_eV": -1.4}, "O 2p": {"electrons_per_atom": 5.0, "centre_eV": -1.59, "lower_mark_eV": -2.6, "upper_mark_eV": -0.5}}, "shares_within_0.3_eV_of_the_valence_band_top_percent": {"O 2p": 81, "Gd 4f": 13, "Ba 5d": 1, "Gd 5d": 1, "the rest": 4}, "shares_within_0.3_eV_of_the_conduction_band_bottom_percent": {"Gd 5d": 11, "O 2p": 9, "Gd 4f": 1, "the rest": 78}, "shares_of_the_highest_filled_state_percent": {"O 2p": 84, "Gd 4f": 12, "the rest": 3}, "shares_of_the_lowest_empty_state_percent": {"Gd 5d": 10, "O 2p": 7, "the rest": 84}}, "ground_state": {"method": "r²SCAN", "program": "our DFT code", "energy_above_hull_meV_per_atom": 28, "magnetic_order": "antiferromagnetic"}, "notes_on_the_results": {"notes": ["The highest energy at which Ba 5p holds most of the states is −10.49 eV, and the next band begins 7.15 eV above that.", "The rest of the states lies in shells that aren't named, such as most elements' outer s, or in no orbital, as between the atoms. At the conduction-band bottom it is so large that the named shells are a poor description. Most metals' empty p shells aren't projected on, so their neighbours' counts and shares take in part of that weight.", "The remaining notes are on the crystal's structure and ground state.", "The crystal lies 28 meV per atom above another structure of this formula, one from the Materials Project in space group Pnma."]}, "run_times": {"this_property": ["Our DFT code, r²SCAN single point with density of states, 2 runs (14 atoms, 5×5×5 k-mesh, 10×10×10 k-mesh for the density of states, spin-polarised): 56 s each on 16 vCPUs (AMD EPYC).", "Of these, the runs added for the analysis of the shells (methods run: r²SCAN) used 15 vCPU-minutes.", "Of these, the runs added for the analysis of the band edges (methods run: r²SCAN) used 15 vCPU-minutes.", "A calculation may also rest on runs that weren't added for it."]}}